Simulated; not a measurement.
{"formula": "W2RhPt", "space_group": "P4/mmm", "property": "plasma frequency and Fermi velocity", "method": {"name": "r²SCAN", "program": "The DFT code and BoltzTraP2 26.3.1", "known_error": "In our tests on 28 metals, its plasma frequencies missed the measured ones by 13% in the median and were mostly too high, most of all in the magnets Fe and FeSn, at 1.7 and 2.6 times the measured."}, "notes": ["BoltzTraP2 interpolated the bands from 1950 irreducible k-points. The sums over the Fermi surface are at 300 K, without spin–orbit coupling. The plasma frequency is Drude's, unscreened. All electrons are taken to have one mean free path λ, which isn't calculated. Correlations that make electrons heavier are left out."], "values": {"plasma_frequency_eV": 6.43, "rms_fermi_velocity_1e5_m_per_s": 6.6, "resistivity_times_mean_free_path_1e-16_ohm_m2": 9.06, "lowest_plasma_frequency_eV": 4.74, "highest_plasma_frequency_eV": 7.13, "resistivity_times_mean_free_path_along_best_axis_1e-16_ohm_m2": 7.63, "resistivity_times_mean_free_path_along_worst_axis_1e-16_ohm_m2": 14.5}, "structure": {"cell": {"a": 3.845, "c": 4.04}, "sites": [["W", "2e", 0, 0.5, 0.5], ["Rh", "1a", 0, 0, 0], ["Pt", "1c", 0.5, 0.5, 0]], "relaxed_in": "r²SCAN", "starting_structure": "a calculated one from the Alexandria database"}, "ground_state": {"method": "r²SCAN", "program": "dft", "energy_above_hull_meV_per_atom": 34, "magnetic_order": "none"}, "notes_on_the_results": {"notes": ["The plasma frequency is 7.13 eV in the ab plane and 4.74 along c, with a root mean square of 6.43. On their own k-mesh, these sums have 0.54 states per eV and atom at the Fermi level.", "The resistivity times λ is 7.63 × 10⁻¹⁶ Ω m² in the ab plane and 14.5 along c, with a harmonic mean of 9.06.", "The remaining notes are on the crystal's structure and ground state.", "Another structure of this formula, one from Alexandria in space group Pmm2, lies 20 meV per atom below the crystal."]}, "run_times": {"this_property": ["r²SCAN single point with band energies, 6 runs (4 atoms, 686 k-points): from 14 s to 30 s (both of those: bands at 320 k-points) on 4 vCPUs (Intel Xeon), summing to 2.1 min.", "r²SCAN single point with band energies, 2 runs (4 atoms, 686 k-points, bands at 975 k-points): 8 to 12 s each on 16 vCPUs (Intel Xeon).", "BoltzTraP2, band interpolation and Boltzmann transport, 4 runs (4 atoms, 8 bands): from 12 s (128 irreducible k-points) to 41 s (1,950 irreducible k-points) on 4 vCPUs, summing to 84 s.", "Together these used 20 vCPU-minutes."]}}